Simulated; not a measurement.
{"title": "SiH₃CH₃(g) → SiH₂CH₃* + H*, at the two atoms of one dimer (bare Si and bare Si) on Si₀.₅Ge₀.₅(001)-2×1, strained to the lattice of Si (−2.0%)", "sort": "dissociative adsorption", "process": "epitaxy on Si₀.₅Ge₀.₅ from the vapour, or its doping, pretreatment or contamination", "equation": "SiH₃CH₃(g) → SiH₂CH₃* + H*", "surface": "Si₀.₅Ge₀.₅(001)-2×1, strained to the lattice of Si (−2.0%): rows of dimers, eight to a cell. It is clean. The site is the two atoms of one dimer (Si and Si), which are bare. In the equation, * marks a group on the surface.", "molecules": ["methylsilane"], "series": [{"series": "dissociative adsorption, as the crystal changes (reaction: SiH₃CH₃(g) → SiH₂CH₃* + H*; face: (001)-2×1; cover of the other sites: none; strain: that of growth on Si; at the two atoms of one dimer (bare Si and bare Si))", "what_changes": "the crystal", "here": "Si₀.₅Ge₀.₅"}, {"series": "dissociative adsorption, as the reaction changes (crystal: Si₀.₅Ge₀.₅; face: (001)-2×1; cover of the other sites: none; strain: that of growth on Si; at the two atoms of one dimer (bare Si and bare Si))", "what_changes": "the reaction", "here": "SiH₃CH₃(g) → SiH₂CH₃* + H*"}, {"series": "dissociative adsorption, as the site's atoms change (reaction: SiH₃CH₃(g) → SiH₂CH₃* + H*; crystal: Si₀.₅Ge₀.₅; face: (001)-2×1; cover of the other sites: none; site: the two atoms of one dimer; strain: that of growth on Si)", "what_changes": "the site's atoms", "here": "at the two atoms of one dimer (bare Si and bare Si)"}, {"series": "dissociative adsorption, as the strain changes (reaction: SiH₃CH₃(g) → SiH₂CH₃* + H*; crystal: Si₀.₅Ge₀.₅; face: (001)-2×1; cover of the other sites: none; at the two atoms of one dimer (bare Si and bare Si))", "what_changes": "the strain", "here": "that of growth on Si"}], "method": {"slab": "The slab has 7 atomic layers, and was built, before its strain, at the weighted mean of the r²SCAN+rVV10 lattice constants of Si and Ge. Its atoms are in one fixed random arrangement, apart from the site's, and other arrangements would give other values. Its lowest two layers are held, as is the underside's ending of H. The top's reconstruction and cover were chosen, and weren't tested against others. For this record DFT relaxed all but the 64 held atoms of the slab's 144 (Ge₅₅Si₅₇H₃₂), in a periodic cell of 15.37 by 15.37 Å at 90° (2.36 nm²) that is 27.5 Å high.", "dft": "Plane-wave PAW DFT in our DFT code, with a cutoff of 510 eV (around which the plane waves fade out), the single k-point (0.25, 0.25), Gaussian smearing of 0.02 eV and a dipole correction. Each gas is one molecule in a box, at the same cutoff. Structures were converged on r²SCAN+rVV10's own forces, to 0.03 eV/Å unless a doubt says otherwise, by our optimiser, in which a learned potential only chooses the next point. Each energy is then a single point with a search for lower electronic states, magnetic ones included. The values in HSE06-D3(BJ), rev-vdW-DF2 and RPBE are such single points on r²SCAN+rVV10's structures, and not those methods' own minima or saddles. RPBE has no dispersion term, so can put a state that dispersion binds, as it does a large adsorbed molecule, far too high.", "search": "Paths were searched with the potential PET-MAD (PET-MAD-S 1.6, learned from r²SCAN without spin), with D3(BJ) added. From 2 choices of reacting atoms it relaxed 222 poses with the bonds half made, tried to climb from 38 of them to saddles, and drove the bonds from 20 other starts, and found 13 paths, repeats included. Some of those tries were on this slab with its other bare atoms of group IV capped by H, since the potential can let them catch the fragments. A saddle from there was only a first guess on the bare slab. 2 of the lowest paths were then tried in DFT. The record gives one that runs downhill from the gas if there is one, and otherwise the lowest, preferring those without side reactions. Each saddle has a negative curvature in DFT, and was followed down on both sides. A lower path, or another reaction altogether, may exist. Any barrier between the gas and the path's start wasn't searched for in DFT.", "zero_point_terms": "They are harmonic, from the vibrations of 14 atoms at and around the reacting bonds, with all the others held. Each is for r²SCAN+rVV10's own states, and needn't suit a method whose value is between others.", "warnings": "The optimiser's points go through the program's interface for dynamics, which can warn of a trajectory's energy whenever the search jumps to an unrelated structure. A real change of electronic state at a given structure shows against its single point, and is then listed as a doubt."}, "known_errors": ["This sort of step missed our check against measurements. Against 3 measured activation energies of hydrides' and HCl's sticking on Si(001) and Ge(001), with zero-point terms added and the lowest of our mechanisms for each, r²SCAN+rVV10 was off by 0.33 eV on average (98% of their mean size), and too low in each. On the same structures the error was 0.26 eV (77%) in HSE06-D3(BJ), 0.21 eV (62%) in rev-vdW-DF2, 0.19 eV (57%) in RPBE. An apparent activation energy of sticking is only a rough measure of the saddle's energy from the gas.", "In 94 random steps of this kind, a second search with two to four times the tries found a path more than 0.1 eV lower, or one with no barrier, in 6, where barriers averaged 1.0 eV. Six slower ones hadn't ended, and neither search can find a mechanism that wasn't among its routes.", "On our structures, mostly of non-metals, VASP's single points repeated 133 of r²SCAN+rVV10's barriers to 0.008 eV on average (1% of their mean size), and 159 reaction energies to 0.012 eV (1%). A finer k-mesh moved such values by under 0.01 eV on average (under 1%), and by 0.17 eV at most.", "Energies are electronic ones, extrapolated to no smearing, with no zero-point, thermal or entropy terms and no spin–orbit coupling. They hold for this slab and coverage, and the slab's size wasn't varied for this case."], "reacting_bonds": {"site_and_mechanism": "SiH₂CH₃ goes to a surface Si atom and H to the other", "bonds_to_form": ["Si145–Si11", "H150–Si12"], "bonds_to_break": ["Si145–H150"]}, "outcome": "One saddle was found on the path.", "values": [{"quantity": "barrier", "definition": "The energy of the saddle less that of the path's start.", "eV": {"r²SCAN+rVV10": 0.3, "HSE06-D3(BJ)": 0.34, "rev-vdW-DF2": 0.38, "RPBE": 0.38}, "agreement": "The slab's 3 methods with dispersion span 0.08 eV, or 27% of r²SCAN+rVV10's value.", "zero_point_term_to_add_eV": {"r²SCAN+rVV10": -0.02}}, {"quantity": "saddle's energy from the gas", "definition": "The energy of the saddle less that of the reactants apart. It's negative where the saddle lies below the gas's level.", "eV": {"r²SCAN+rVV10": -0.22, "HSE06-D3(BJ)": -0.28, "rev-vdW-DF2": -0.05, "RPBE": 0.42}, "agreement": "The slab's 3 methods with dispersion agree on the sign, and span 0.23 eV, or 105% of r²SCAN+rVV10's value. RPBE, without dispersion, has the opposite sign to r²SCAN+rVV10.", "zero_point_term_to_add_eV": {"r²SCAN+rVV10": 0.01}}, {"quantity": "reverse barrier", "definition": "The energy of the saddle less that of the path's end.", "eV": {"r²SCAN+rVV10": 2.08, "HSE06-D3(BJ)": 2.09, "rev-vdW-DF2": 1.96, "RPBE": 1.9}, "agreement": "The slab's 3 methods with dispersion span 0.13 eV, or 6% of r²SCAN+rVV10's value.", "zero_point_term_to_add_eV": {"r²SCAN+rVV10": -0.04}}, {"quantity": "largest rise", "definition": "Each method's own largest rise from one state to a later one, between the reactants and the products, among the states that it calculated. In r²SCAN+rVV10 it's from the path's start to the saddle.", "eV": {"r²SCAN+rVV10": 0.3, "HSE06-D3(BJ)": 0.34, "rev-vdW-DF2": 0.38, "RPBE": 0.42}, "agreement": "The slab's 3 methods with dispersion span 0.08 eV, or 27% of r²SCAN+rVV10's value.", "zero_point_term_to_add_eV": {"r²SCAN+rVV10": -0.02}}, {"quantity": "adsorption energy", "definition": "The energy of the path's start less that of the reactants apart. It's negative where the gas binds, before it reacts. Only places near the reacting sites were searched.", "eV": {"r²SCAN+rVV10": -0.52, "HSE06-D3(BJ)": -0.62, "rev-vdW-DF2": -0.43, "RPBE": 0.03}, "agreement": "The slab's 3 methods with dispersion agree on the sign, and span 0.19 eV, or 37% of r²SCAN+rVV10's value.", "zero_point_term_to_add_eV": {"r²SCAN+rVV10": 0.03}}, {"quantity": "reaction energy", "definition": "The energy of the path's end less that of the reactants apart. It's negative where the step releases energy. The product is the minimum in which this path ends, and may not be the lowest.", "eV": {"r²SCAN+rVV10": -2.3, "HSE06-D3(BJ)": -2.37, "rev-vdW-DF2": -2.01, "RPBE": -1.48}, "agreement": "The slab's 3 methods with dispersion agree on the sign, and span 0.36 eV, or 16% of r²SCAN+rVV10's value. RPBE, without dispersion, has the same sign as r²SCAN+rVV10.", "zero_point_term_to_add_eV": {"r²SCAN+rVV10": 0.04}}], "rate_constants": {"about": "log₁₀ of rates in s⁻¹ over one saddle at one site, by harmonic transition-state theory. Each takes its method's energies, and r²SCAN+rVV10's quantum vibrations of the atoms that the zero-point terms cover, with those under 50 cm⁻¹ raised to that. The spread is that of the methods with dispersion. It isn't the whole error, since tunnelling, other paths, anharmonic motion and the other atoms' entropy are left out. None is given where a barrier is too low for the theory, or from a molecule that the method binds by under 3kT. They haven't been checked against measurements, and aren't rates of growth or etching.", "tables": [{"of": "From the gas over the saddle. It's for a free site and an ideal gas at 1 Torr, and holds while adsorbed molecules mostly desorb again. None is given where they would mostly fill the site.", "rates": [{"celsius": 400, "log10_per_second": {"r²SCAN+rVV10": 2.8, "HSE06-D3(BJ)": 3.3, "rev-vdW-DF2": 1.6, "RPBE": -1.9}, "spread_in_decades": 1.7}, {"celsius": 600, "log10_per_second": {"r²SCAN+rVV10": 2.6, "HSE06-D3(BJ)": 3.0, "rev-vdW-DF2": 1.7, "RPBE": -1.0}, "spread_in_decades": 1.3}, {"celsius": 800, "log10_per_second": {"r²SCAN+rVV10": 2.5, "HSE06-D3(BJ)": 2.9, "rev-vdW-DF2": 1.7, "RPBE": -0.4}, "spread_in_decades": 1.2}, {"celsius": 1000, "log10_per_second": {"r²SCAN+rVV10": 2.5, "HSE06-D3(BJ)": 2.8, "rev-vdW-DF2": 1.8, "RPBE": 0.0}, "spread_in_decades": 1.0}]}, {"of": "From the path's start over the saddle. The molecule can desorb instead, so this doesn't rank gases by how readily they react.", "rates": [{"celsius": 400, "log10_per_second": {"r²SCAN+rVV10": 9.8, "HSE06-D3(BJ)": 9.5, "rev-vdW-DF2": 9.2, "RPBE": null}, "spread_in_decades": 0.6}, {"celsius": 600, "log10_per_second": {"r²SCAN+rVV10": 10.3, "HSE06-D3(BJ)": 10.1, "rev-vdW-DF2": 9.9, "RPBE": null}, "spread_in_decades": 0.4}, {"celsius": 800, "log10_per_second": {"r²SCAN+rVV10": 10.6, "HSE06-D3(BJ)": 10.4, "rev-vdW-DF2": 10.2, "RPBE": null}, "spread_in_decades": 0.4}, {"celsius": 1000, "log10_per_second": {"r²SCAN+rVV10": 10.8, "HSE06-D3(BJ)": 10.7, "rev-vdW-DF2": 10.5, "RPBE": null}, "spread_in_decades": 0.3}]}, {"of": "Backwards from the path's end over the saddle.", "rates": [{"celsius": 400, "log10_per_second": {"r²SCAN+rVV10": -2.6, "HSE06-D3(BJ)": -2.7, "rev-vdW-DF2": -1.7, "RPBE": -1.2}, "spread_in_decades": 1.0}, {"celsius": 600, "log10_per_second": {"r²SCAN+rVV10": 1.0, "HSE06-D3(BJ)": 0.9, "rev-vdW-DF2": 1.6, "RPBE": 2.0}, "spread_in_decades": 0.7}, {"celsius": 800, "log10_per_second": {"r²SCAN+rVV10": 3.2, "HSE06-D3(BJ)": 3.1, "rev-vdW-DF2": 3.7, "RPBE": 4.0}, "spread_in_decades": 0.6}, {"celsius": 1000, "log10_per_second": {"r²SCAN+rVV10": 4.7, "HSE06-D3(BJ)": 4.6, "rev-vdW-DF2": 5.1, "RPBE": 5.4}, "spread_in_decades": 0.5}]}]}, "notes": ["Some of this surface's bare mixed dimers have Si up, as a row's tilts were started alternating. ", "HSE06-D3(BJ)'s values are less sure, since the program warned of the surface before the step, the path's start, the saddle and the path's end (dispersion reference change)."], "states": {"about": "All of these are r²SCAN+rVV10's, unless a key names another method. An atom's number is its place in the cell, and a bonded neighbour is any atom within about 1.3 times the sum of the covalent radii, which at a saddle can be a mere contact. Energies count from the surface before the step, with any arriving gas far away. An imaginary wavenumber is from DFT's curvature along a direction that the optimiser's model gave, so its size is a lower limit. Stiff vibrations are the harmonic ones above 1300 cm⁻¹, of the atoms around the reacting bonds alone. Bader's charges are left out where their basins were doubtful, and on a slab with covalent bonds between like atoms, where their signs can mislead. Löwdin's are on another scale, and are too positive by the electrons that their orbitals miss, as their mean shows. A slab's gap and edges are those of the whole thin slab at its k-points, surface states and underside included, so they aren't the material's own. Those points omit Γ, so they can overstate even the slab's gap, and serve only to compare states. Where a molecule has no bound empty level, its LUMO is a state of its box. The dipole is the whole cell's, and is positive where its positive end is on top.", "in_order": [{"state": "the surface before the step", "is": "a minimum", "bonded_neighbours_Å": {"Si11": "Si12 2.34, Si27 2.38, Ge23 2.42", "Si12": "Si11 2.34, Ge24 2.35, Ge28 2.36"}, "loewdin_charges_e": {"Si11": -0.1, "Si12": 0.27, "mean of all atoms": 0.04}, "gap_eV": {"r²SCAN+rVV10": 0.78, "HSE06-D3(BJ)": 1.16}, "band_edges_from_the_vacuum_eV": {"r²SCAN+rVV10": {"highest_filled": -5.28, "lowest_empty": -4.5}, "HSE06-D3(BJ)": {"highest_filled": -5.42, "lowest_empty": -4.26}}, "dipole_e_Å": -0.24}, {"state": "the arriving gas", "is": "a molecule of SiCH₆", "lengths_Å": {"Si145–H150": 1.48}, "stiff_vibrations_per_cm": [1457, 1458, 2216, 2217, 2221, 3039, 3117, 3118], "bonded_neighbours_Å": {"Si145": "H152 1.48, H151 1.48, H150 1.48, C146 1.87", "H150": "Si145 1.48"}, "loewdin_charges_e": {"Si145": 0.74, "H150": -0.1, "mean of all atoms": 0.04}, "homo_lumo_gap_eV": {"r²SCAN+rVV10": 8.06, "HSE06-D3(BJ)": 8.33}}, {"state": "the path's start", "is": "a minimum", "energy_eV": -0.52, "lengths_Å": {"Si145–Si11": 3.78, "H150–Si12": 1.77, "Si145–H150": 1.56}, "stiff_vibrations_per_cm": [1438, 1448, 1839, 2230, 2263, 3028, 3109, 3127], "bonded_neighbours_Å": {"Si11": "Si27 2.38, Si12 2.39, Ge23 2.43", "Si12": "H150 1.77, Ge24 2.37, Ge28 2.37, Si11 2.39", "Si145": "H152 1.48, H151 1.48, H150 1.56, C146 1.85", "H150": "Si145 1.56, Si12 1.77"}, "loewdin_charges_e": {"Si11": -0.18, "Si12": 0.28, "Si145": 0.85, "H150": -0.1, "mean of all atoms": 0.04}, "gap_eV": {"r²SCAN+rVV10": 0.77, "HSE06-D3(BJ)": 1.16}, "dipole_e_Å": 0.28}, {"state": "the saddle", "is": "a saddle", "energy_eV": -0.22, "lengths_Å": {"Si145–Si11": 2.78, "H150–Si12": 1.59, "Si145–H150": 1.75}, "angles_deg": {"H150–Si145–Si11": 80, "Si145–H150–Si12": 116}, "imaginary_wavenumber_per_cm": 150, "stiff_vibrations_per_cm": [1430, 1448, 1745, 2121, 2202, 3016, 3096, 3130], "bonded_neighbours_Å": {"Si11": "Si27 2.36, Si12 2.38, Si145 2.78, Ge23 2.40", "Si12": "H150 1.59, Ge28 2.38, Ge24 2.38, Si11 2.38, Si145 2.84", "Si145": "H152 1.48, H151 1.50, H150 1.75, C146 1.86, Si11 2.78, Si12 2.84", "H150": "Si12 1.59, Si145 1.75"}, "loewdin_charges_e": {"Si11": -0.16, "Si12": 0.25, "Si145": 0.8, "H150": -0.05, "mean of all atoms": 0.04}, "gap_eV": {"r²SCAN+rVV10": 0.78, "HSE06-D3(BJ)": 1.16}, "dipole_e_Å": 0.07}, {"state": "the path's end", "is": "a minimum", "energy_eV": -2.3, "lengths_Å": {"Si145–Si11": 2.34, "H150–Si12": 1.49, "Si145–H150": 3.99}, "stiff_vibrations_per_cm": [1442, 1449, 2158, 2186, 2194, 3010, 3089, 3102], "bonded_neighbours_Å": {"Si11": "Si145 2.34, Si27 2.35, Si12 2.39, Ge23 2.39", "Si12": "H150 1.49, Ge24 2.38, Ge28 2.38, Si11 2.39", "Si145": "H152 1.49, H151 1.49, C146 1.87, Si11 2.34", "H150": "Si12 1.49"}, "loewdin_charges_e": {"Si11": 0.03, "Si12": 0.2, "Si145": 0.62, "H150": -0.04, "mean of all atoms": 0.03}, "gap_eV": {"r²SCAN+rVV10": 0.79, "HSE06-D3(BJ)": 1.18}, "dipole_e_Å": -0.11}]}, "structures": {"about": "Positions in Å of the reacting groups and the atoms that hold them, with the vacuum along +z. The slab is periodic in its plane, so two bonded atoms may be printed a cell apart. The minima and saddles are r²SCAN+rVV10's.", "the path's start": "Si11 8.32 7.81 15.65; Si12 10.63 7.73 15.00; Ge23 7.80 5.95 14.18; Ge24 11.46 5.68 14.15; Si27 7.85 9.53 14.07; Ge28 11.45 9.72 14.00; Si145 11.30 7.56 17.97; C146 10.45 8.97 18.82; H147 10.32 8.73 19.88; H148 11.04 9.88 18.74; H149 9.47 9.14 18.39; H150 11.55 7.96 16.49; H151 12.69 7.32 18.42; H152 10.53 6.29 17.93", "the saddle": "Si11 8.37 7.80 15.49; Si12 10.72 7.73 15.06; Ge23 7.80 5.89 14.15; Ge24 11.46 5.67 14.14; Si27 7.84 9.58 14.05; Ge28 11.46 9.74 14.01; Si145 9.94 7.68 17.78; C146 9.02 9.14 18.48; H147 9.33 9.30 19.52; H148 9.25 10.04 17.92; H149 7.94 8.97 18.43; H150 11.20 7.84 16.57; H151 11.21 7.61 18.58; H152 9.40 6.30 17.87", "the path's end": "Si11 8.50 7.79 15.35; Si12 10.89 7.74 15.29; Ge23 7.80 5.86 14.13; Ge24 11.45 5.72 14.16; Si27 7.85 9.61 14.01; Ge28 11.46 9.68 14.03; Si145 7.51 7.90 17.46; C146 5.64 7.89 17.31; H147 5.17 7.97 18.29; H148 5.30 8.73 16.70; H149 5.30 6.96 16.84; H150 11.42 7.81 16.69; H151 7.97 9.16 18.12; H152 7.98 6.75 18.27"}, "run_times": ["relaxations with the learned potential PET-MAD and D3(BJ) (144 atoms): 28 s on 8 vCPUs (Intel Xeon).", "r²SCAN+rVV10 relaxation in our DFT code, with the learned potential PET-MAD choosing the steps, 6 runs (144 to 152 atoms): 52 to 245 s each on 16 vCPUs (AMD EPYC).", "r²SCAN+rVV10 single point in our DFT code, with a search for lower electronic states, 9 runs (144 to 152 atoms): 160 to 415 s each on 16 vCPUs (AMD EPYC).", "search for the step's paths with the learned potential PET-MAD and D3(BJ), 2 runs (152 to 166 atoms): 3,690 to 4,051 s each on 16 vCPUs (AMD EPYC).", "r²SCAN+rVV10 relaxation of a molecule in our DFT code, with the learned potential PET-MAD choosing the steps (8 atoms): 19 s on 8 vCPUs (AMD EPYC).", "r²SCAN+rVV10 single point of a molecule in our DFT code, with a search for lower electronic states (8 atoms): 18 s on 8 vCPUs (AMD EPYC).", "r²SCAN+rVV10 search for saddles and their ends in our DFT code, with the learned potential PET-MAD choosing the steps (152 atoms): 1,179 s on 16 vCPUs (AMD EPYC).", "rev-vdW-DF2 single point of a molecule in our DFT code, with a search for lower electronic states (8 atoms): 14 s on 8 vCPUs (AMD EPYC).", "RPBE single point of a molecule in our DFT code, with a search for lower electronic states (8 atoms): 9 s on 8 vCPUs (AMD EPYC).", "HSE06-D3(BJ) single point of a molecule in our DFT code, with a search for lower electronic states (8 atoms): 14 s on 8 vCPUs (AMD EPYC).", "rev-vdW-DF2 single point in our DFT code, with a search for lower electronic states (144 atoms): 89 s on 16 vCPUs (AMD EPYC).", "RPBE single point in our DFT code, with a search for lower electronic states (144 atoms): 103 s on 16 vCPUs (AMD EPYC).", "HSE06-D3(BJ) single point in our DFT code, with a search for lower electronic states (144 atoms): 30 s on one H200.", "rev-vdW-DF2 single points on 3 structures in our DFT code, with a search for lower electronic states (152 atoms): 347 s on 16 vCPUs (AMD EPYC).", "RPBE single points on 3 structures in our DFT code, with a search for lower electronic states (152 atoms): 305 s on 16 vCPUs (AMD EPYC).", "HSE06-D3(BJ) single points on 3 structures in our DFT code, with a search for lower electronic states (152 atoms): 87 s on one H200.", "r²SCAN+rVV10 force constants by finite differences in our DFT code, 4 runs (144 to 152 atoms): 641 to 1,924 s each on 16 vCPUs (AMD EPYC).", "r²SCAN+rVV10 force constants by finite differences in our DFT code (8 atoms): 98 s on 8 vCPUs (AMD EPYC)."]}